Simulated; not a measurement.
{"formula": "Tl4PbTe3", "space_group": "I4/mcm", "property": "relaxed structure and ground state", "method": {"name": "rev-vdW-DF2", "program": "VASP 6.6.1", "in_general": "The crystal is relaxed with density functional theory in VASP, a plane-wave PAW code, using rev-vdW-DF2, a nonlocal van der Waals functional, with spin. DFT starts from a learned potential's guess (PET-MAD or PET-OMat) where that lies near the starting structure, and from the starting structure too where the guess goes far. A few collinear magnetic orders are tried wherever a moment survives, and the relaxation keeps the starting symmetry unless such an order lowers it. All this is at 0 K, for perfectly ordered crystals, without zero-point energy, spin–orbit coupling or a Hubbard U. VASP gives the energies, forces and stresses, and our own optimiser moves the atoms and the cell, with the stress corrected for the finite cutoff.", "caveats": ["Spin–orbit coupling, which is left out, may narrow or close this gap. In our tests on 186 insulators with lead, pooled over methods from PBE and r²SCAN to hybrids and G₀W₀, it took 0.3 eV off the gap in the median, and up to 1.4."]}, "values": {"volume_Å3_per_atom": 32.75, "density_g_per_cm3": 8.92, "formation_energy_eV_per_atom": -0.322, "band_gap_eV": 0.1, "least_direct_gap_eV": 0.1, "magnetic_order": "none"}, "structure": {"cell": {"a": 8.898, "c": 13.236}, "sites": [["Tl", "16l", 0.1463, 0.6463, 0.1597], ["Pb", "4c", 0, 0, 0], ["Te", "4a", 0, 0, 0.25], ["Te", "8h", 0.3372, 0.8372, 0]], "relaxed_in": "rev-vdW-DF2", "starting_structure": "a measured one from the Crystallography Open Database", "before_relaxation": {"space_group": "I4/mcm", "cell": {"a": 8.849, "c": 13.059}, "sites": [["Tl", "16l", 0.1476, 0.6476, 0.162], ["Pb", "4c", 0, 0, 0], ["Te", "4a", 0, 0, 0.25], ["Te", "8h", 0.336, 0.836, 0]]}}, "measured": ["Measured at an unlisted temperature: a = 8.849 Å and c = 13.059 Å (Inorganic Materials (USSR) 24, 1265, 1988; COD 1539243). The relaxed volume is 2.5% larger. In the measured cell, the relaxed fractional coordinates put every atom within 0.04 Å of its measured place."], "notes_on_the_results": {"notes": ["Relaxed Tl₄PbTe₃: space group I4/mcm, 16 atoms in the primitive cell, 32.75 Å³ per atom, 8.92 g/cm³", "Neighbours: Tl has 5 Te (1 at 3.20, 2 at 3.47 and 2 at 3.61 Å) and 4 Tl (3 at 3.54 and 1 at 3.68 Å). Pb has 6 Te (2 at 3.31 and 4 at 3.33 Å) [PbTe₆ octahedron]. Te1 has 2 Pb at 3.31 Å and 8 Tl at 3.61 Å. Te2 has 6 Tl (2 at 3.20 and 4 at 3.47 Å) and 2 Pb at 3.33 Å.", "Formation energy: −0.322 eV per atom, from hcp Tl (space group P6_3/mmc), fcc Pb (space group Fm-3m) and trigonal Te (space group P3_121).", "Magnetism: no moments survive from a start with parallel spins.", "Band gap (rev-vdW-DF2): 0.10 eV, direct, at Γ. Spin–orbit coupling, which is left out, may narrow or close this gap. In our tests on 186 insulators with lead, pooled over methods from PBE and r²SCAN to hybrids and G₀W₀, it took 0.3 eV off the gap in the median, and up to 1.4."]}, "run_times": {"this_calculation": ["VASP, rev-vdW-DF2 single point (16 atoms, 2×2×2 k-mesh, spin-polarised, light settings): 3.1 min on 32 vCPUs (AMD EPYC).", "The learned potential PET-OMat, finite-difference Hessian to precondition DFT's relaxation, 3 runs (16 atoms): 9 to 12 s each on 4 vCPUs (Intel Xeon), summing to 30 s.", "VASP, rev-vdW-DF2 relaxation, 3 runs (16 atoms): from 5.2 min (16 k-points, 4 steps) to 9.7 min (5×5×5 k-mesh, 3 steps) on 32 vCPUs (AMD EPYC), summing to 23 min.", "VASP, rev-vdW-DF2 single point with band energies (16 atoms, 75 k-points, bands at 40 k-points): 5.9 min on 32 vCPUs (AMD EPYC).", "Together these used 17 vCPU-hours."]}}